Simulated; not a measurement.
{"material": "amorphous Nb₀.₆Hf₀.₄O₁.₄N₀.₆ on GaN", "family": "amorphous insulators on GaN and silicon carbide", "design": {"channel": "GaN", "host": "Nb", "guest": "Hf", "share": 0.4, "nitrogen": 0.3}, "what": "band alignment of amorphous Nb₀.₆Hf₀.₄O₁.₄N₀.₆ on GaN(0001)", "method": "The line-up is the mean of 10 stacks in r²SCAN, and the insulator's edges are the median of 6 vibrating cells in dielectric-dependent PBE0. All were quenched with the learned potential PET-MAD. The channel's edges are HSE06's, with spin–orbit coupling. The code is our DFT code, but for the channel's lattice and spin–orbit shift and the permittivity, which are VASP's. The interfaces are abrupt, with no interlayer. A stack has a gap if r²SCAN gives it over 0.3 eV at its one k-point. The others are averaged in, and the barriers are unsound if they are the majority. VASP is version 6.6.1, in our patched build r9 for the channel, and our patched build r10 for the permittivity. Stacks and cells of the glass are tested by their structures, with limits of our own, and those that fail are left out of the means. A stack fails if no chain of bonds leads through its insulator, if it holds a molecule of N₂, or if it partly crystallised. A cell of the glass fails for either of the last two reasons, and also counts as partly crystallised if neighbouring cations' bond-order vectors q₆ overlap by over 0.5 on average. One with a bond between two anions is also run in r²SCAN on 2×2×2 k-points, and fails unless it has a gap of at least 0.5 eV there. Any that fail several tests are counted under only one. The method's own check against measurements was made without these tests. In 2 of the 6 cells of the glass that count, the conduction edge passes over a different number of empty levels in the snapshot than at rest, so its shift with the vibrations is partly a change of level. PET-MAD gives forces in two ways, as the gradient of its energy and by a quicker direct prediction, which needn't agree with it. The glass alone was quenched with the gradient. The stacks, and the glasses in the method's own check against measurements, were quenched with the direct forces. On average, the middles of the stacks' films are 87% as dense as the glass. The optical permittivity is from r²SCAN in VASP.", "check_against_measurements": {"summary": "Barriers for holes were compared with 18 photoemission values from three groups, mostly of simple oxides on GaN. A change of insulator within one group's values was 0.63 eV off, against 1.03 eV for predicting no change, but among the metal oxides alone it was hardly better than predicting no change. Barriers for electrons failed the same check (1.6 eV off, no better than no change), and oxynitrides, the interface's own dipole and the other properties are unchecked.", "properties": {"barrier for holes": {"bar": "missed, with an error in a change of 0.63 eV, where 0.5 was allowed and predicting no change gives 1.03", "least_change_taken_as_resolved": "0.65 eV"}}, "failed": {"barrier for electrons": "an error in a change of 1.63 eV, against a bar of 0.50 and 1.60 for predicting no change"}}, "known_limit": "Against 12 measured cases on GaN and SiC, ten of this method's conduction edges were within about 0.8 eV, as often high as low. MgO's was about 3 eV too low, and that of an oxide of Al and Ti 1.5 eV too high. So a change in the barrier for electrons between insulators was no better than predicting none.", "caveats": ["By our own rule, a cell is partly crystallised if its cations' strongest Bragg peak is over half a perfect crystal's. Glassy ones have 0.15 to 0.4 of it, and some lie between.", "The hybrid's gaps of these glasses can miss those of real films by about 2 eV either way. Silica's is 9.9 eV against a measured 8.9 (Afanas'ev and Stesmans, 2000), and MgO's barriers on GaN are 2.3 eV for holes and 0.1 for electrons, against a measured 1.2 and 2.8 (Supardan and colleagues, 2019)."], "percent_of_stacks_with_a_gap": 100.0, "channel_gap_ev": 3.154, "values": {"electron_barrier_ev": 0.307, "hole_barrier_ev": 0.036, "insulator_gap_ev": 3.497, "density_g_cm3": 6.37, "optical_permittivity": 5.544}, "standard_errors_of_sampling": {"electron_barrier_ev": 0.1, "hole_barrier_ev": 0.101, "insulator_gap_ev": 0.116, "density_g_cm3": 0.08, "optical_permittivity": 0.159}, "tests_of_the_structures": {"stacks": {"calculated": 10, "passed": 10}, "cells_of_the_glass": {"calculated": 6, "passed": 6}}, "definitions": "The barrier for holes is the channel's valence edge less the insulator's, and that for electrons is the insulator's conduction edge less the channel's. By our own rule, the glass's valence edge passes over one filled level for every 20 anions, which in oxides usually puts it 0.2 to 0.7 eV under the highest, and with nitrogen can put it further. Its conduction edge passes over up to as many empty levels that are spread over fewer than ten atoms.", "run_times": ["r²SCAN and HSE06 on the channel's crystal in our DFT code (4 atoms): 11 s on 16 vCPUs (Intel Xeon).", "melt and quench of the insulator on the channel with PET-MAD, 10 runs (281 atoms): 841 to 1,928 s each on 16 vCPUs (AMD EPYC, Intel Xeon).", "r²SCAN relaxation of the stack in our DFT code, 10 runs (371 atoms): 485 to 1,238 s each on 16 vCPUs (AMD EPYC, Intel Xeon).", "melt, quench and vibrations of the glass with PET-MAD, on its energy's gradient, 6 runs (105 atoms): 4,438 to 4,588 s each on 4 vCPUs (AMD EPYC).", "r²SCAN relaxation of the glass in our DFT code, 6 runs (105 atoms): 163 to 888 s each on 16 vCPUs (AMD EPYC, Intel Xeon).", "levels of the glass in our DFT code, once with HSE06 and twice with dielectric-dependent PBE0, 6 runs (105 atoms): 333 to 577 s each on 16 vCPUs (AMD EPYC, Intel Xeon)."]}